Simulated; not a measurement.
{"formula": "RbZnAuS2", "space_group": "Cmme", "property": "effective masses", "method": {"name": "r²SCAN+rVV10 without spin–orbit coupling or phonons, as the bare bands' conductivity masses, averaged over each edge's carriers at 300 K", "program": "The DFT code and BoltzTraP2 26.3.1", "known_error": "In our tests against HSE06 with spin–orbit coupling, r²SCAN's mean masses were 8% off for the electrons of 12 semiconductors and 13% off for the holes of nine, which were mostly too light."}, "notes": ["A carrier's mass is the harmonic mean over directions.", "The distance to the next band is the least at one k-point, among the states within 0.1 eV of the edge.", "Spin–orbit coupling on its heavy atoms can change the masses markedly.", "Coordinates of k are in the reciprocal axes of the conventional cell.", "The remaining notes are on the crystal's structure and ground state.", "The gap in r²SCAN+rVV10 is typically 20 to 30% too narrow, by our tests.", "With spin–orbit coupling a gap in r²SCAN+rVV10 is usually too narrow, so it needn't be nearer the real one than the gap without."], "values": {"electron_mass_mₑ": 0.51, "electron_masses_by_direction_mₑ": {"along a": 0.49, "along c": 0.51, "along b": 0.52}, "electron_density_of_states_mass_mₑ": 0.49, "effective_density_of_conduction_states_at_300_K_per_cm3": 8.7e+18, "conduction_bottom_at": "zone-boundary point k = (0, 1, 0)", "distance_to_the_next_conduction_band_eV": 0.16, "hole_mass_mₑ": 0.46, "hole_masses_by_direction_mₑ": {"along a": 0.17, "along c": 2.6, "along b": 4.3}, "hole_density_of_states_mass_mₑ": 1.4, "effective_density_of_valence_states_at_300_K_per_cm3": 4e+19, "valence_top_at": "Γ", "distance_to_the_next_valence_band_eV": 0.75}, "structure": {"cell": {"a": 6.005, "b": 12.956, "c": 6.262}, "sites": [["Rb", "4g", 0, 0.25, 0.2606], ["Zn", "4a", 0.25, 0, 0], ["Au", "4d", 0, 0, 0.5], ["S", "8m", 0, 0.1044, 0.8023]], "relaxed_in": "r²SCAN+rVV10", "starting_structure": "a calculated one, made by putting other elements into a structure from the Materials Project or the Crystallography Open Database and relaxing it with the learned potential PET-OMat"}, "ground_state": {"method": "r²SCAN+rVV10", "program": "dft", "energy_above_hull_meV_per_atom": 9, "magnetic_order": "none"}, "run_times": {"this_property": ["r²SCAN+rVV10 single point with band energies (10 atoms, 36 k-points, bands at 51 k-points): 8 s on 4 vCPUs (AMD EPYC).", "r²SCAN+rVV10 single point with band energies, 5 runs (10 atoms, 36 k-points): from 9 s (bands at 248 k-points) to 16 s (bands at 320 k-points) on 16 vCPUs (Intel Xeon), summing to 55 s.", "BoltzTraP2, band interpolation and Boltzmann transport (10 atoms, 3 bands, 724 irreducible k-points): 17 s on 4 vCPUs (AMD EPYC).", "Together these used 16 vCPU-minutes."]}}